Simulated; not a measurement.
{"material": "amorphous Si₆₉Mg₃₁ oxynitride with 50% N", "nominal_atomic_percent": {"Mg": 13.18, "N": 28.74, "O": 28.74, "Si": 29.34}, "how_its_cells_were_made": "The learned potential PET-MAD-S 1.6 cooled 6 melts of about 100 atoms (starting temperature 3700 to 4300 K) at 82 to 94 K/ps, with its pressure corrected to DFT's, to 45% of their starting temperature, and then to 300 K in a few ps. VASP, in r²SCAN+rVV10 without spin, then relaxed each glass's atoms and volume at 0 K. Springs kept the hot anions from pairing. So fast a quench leaves more disorder than a real glass has, and the composition may really crystallise or unmix.", "cell": "Number 5 of 6. One cell's values scatter about the glass's.", "atoms_in_the_cell": {"Mg": 13, "N": 28, "O": 29, "Si": 29}, "structure": {"method": "A learned potential's quench, last relaxed in r²SCAN+rVV10 by our DFT code.", "cubic_cell_side_angstrom": 10.563, "positions_angstrom": {"Mg": [[2.95, 3.0, 6.67], [8.61, 8.77, 6.38], [7.58, 5.89, 8.95], [7.75, 1.1, 7.12], [10.35, 3.73, 7.19], [8.96, 1.48, 2.71], [3.57, 9.96, 10.43], [7.39, 1.22, 10.05], [2.52, 7.11, 2.43], [0.42, 9.2, 1.38], [6.76, 9.51, 1.79], [5.19, 5.62, 2.99], [3.16, 3.17, 10.36]], "N": [[4.17, 1.34, 10.01], [5.13, 6.43, 4.86], [6.46, 2.15, 1.02], [3.33, 8.58, 3.72], [10.32, 0.63, 1.41], [9.63, 7.01, 6.33], [4.05, 6.51, 7.51], [9.24, 6.24, 3.56], [6.95, 4.89, 2.05], [5.83, 8.83, 8.58], [1.79, 7.64, 5.92], [0.66, 8.42, 3.4], [0.65, 7.49, 0.18], [5.32, 6.22, 9.56], [4.44, 9.09, 6.1], [3.91, 1.2, 7.07], [8.29, 7.51, 9.83], [8.41, 9.89, 8.29], [1.86, 10.41, 5.43], [7.01, 10.18, 5.96], [2.37, 4.86, 5.97], [4.16, 3.58, 8.4], [10.15, 1.74, 4.46], [1.39, 6.42, 8.11], [9.09, 2.44, 10.3], [4.21, 0.6, 4.22], [5.85, 8.91, 3.68], [4.85, 10.29, 1.55]], "O": [[6.26, 5.19, 7.34], [8.69, 2.68, 7.69], [7.59, 5.43, 5.33], [3.4, 3.11, 4.48], [9.35, 5.62, 0.99], [1.09, 2.29, 6.62], [3.14, 5.45, 3.23], [3.2, 8.11, 9.55], [9.99, 0.2, 6.59], [0.25, 0.56, 9.2], [9.88, 4.38, 5.41], [3.99, 2.29, 1.98], [6.33, 1.57, 8.4], [7.3, 9.94, 0.08], [8.57, 8.78, 4.31], [2.75, 5.68, 10.41], [2.12, 10.17, 1.12], [1.41, 2.19, 0.37], [0.33, 8.82, 7.98], [9.34, 4.84, 8.65], [7.17, 4.12, 9.84], [7.54, 0.24, 3.13], [1.1, 4.03, 3.63], [6.81, 7.67, 6.52], [4.79, 4.32, 0.68], [9.17, 8.19, 1.73], [9.19, 3.63, 2.91], [1.91, 1.47, 3.03], [4.4, 6.89, 1.54]], "Si": [[2.54, 6.31, 6.74], [4.72, 1.84, 8.43], [10.41, 1.51, 10.49], [4.98, 1.36, 0.99], [0.49, 7.48, 7.08], [1.82, 6.92, 9.68], [7.21, 9.8, 4.33], [9.61, 7.89, 3.33], [8.6, 3.48, 9.12], [0.56, 1.05, 5.68], [4.85, 5.11, 8.2], [4.6, 7.59, 8.73], [1.79, 8.81, 4.64], [5.97, 9.14, 6.85], [9.15, 5.85, 5.23], [10.29, 3.36, 4.14], [2.47, 4.51, 4.35], [10.05, 10.18, 8.14], [9.51, 7.13, 0.38], [8.6, 5.12, 2.36], [4.46, 9.86, 3.13], [1.42, 0.99, 1.59], [7.53, 8.95, 9.39], [6.46, 3.82, 0.82], [6.33, 6.17, 5.98], [3.43, 1.87, 3.45], [4.68, 8.03, 4.71], [3.6, 0.11, 5.86], [4.35, 5.87, 0.33]]}}, "density": {"method": "The volume that VASP's r²SCAN+rVV10 gave after the learned potential's quench.", "known_error": "It was 4% from the measured density (root mean square) in 45 oxide glasses and dense films.", "g_per_cm3": 2.8}, "thermal_conductivity": {"method": "Calculated by the harmonic theory of Allen and Feldman, in r²SCAN+rVV10 without spin, by our plane-wave PAW DFT code. That relaxed the cell's atoms again at its volume, to 0.003 eV/Å, and found its force constants by perturbation theory, at 500 eV and Γ. They were interpolated to 4×4×4 wavevectors, with the long-ranged forces of the Born charges. A mode's diffusivity sums its couplings to the others by the heat flux, and we gave that sum's delta function a Gaussian's standard deviation of 1.6 meV, which is four spacings of the lower half of the modes. The modes have Bose–Einstein statistics, and the structure is frozen at every temperature. Anharmonicity, the long free paths of sound waves, any electrons' heat and a film's interfaces are left out.", "known_error": "It usually reads low, and it failed its check on films. For about 55 bulk oxide glasses at room temperature, it gave a median 0.8 of the measured value, and 0.65 to 1.1 for eight in ten. About a quarter of those were measured as diffusivities, which we multiplied by our own heat capacities. For 19 oxide and nitride films the median was 0.8 too, but that range was 0.5 to 1.6, and it predicted the changes between one laboratory's films no better than assuming none. In–Zn and In–Ga–Zn oxides read 0.45 to 0.75, and no oxide of Hf or Zr could be checked. Other temperatures are nearly unchecked, and the cold values can be much lower still, as Si₃N₄'s was at 100 K.", "cautions": ["Some of these results are doubtful; see the notes after them."], "at_300_k_w_per_m_k": 1.1, "along_x_y_and_z_at_300_k_w_per_m_k": [1.09, 1.09, 1.12], "by_temperature_w_per_m_k": {"100 K": 0.452, "150 K": 0.694, "200 K": 0.872, "250 K": 1.0, "300 K": 1.1, "400 K": 1.23, "500 K": 1.3, "600 K": 1.35}, "notes_on_the_results": {"cautions": ["In this cell, halving or doubling the Gaussian changes the value at 100 K by 11%."]}}, "dielectric_response": {"method": "Perturbation theory in r²SCAN+rVV10 by our DFT code, on a shifted 2×2×2 mesh, with the ions' part from the harmonic modes at Γ. One soft mode can dominate that part in a cell.", "known_error": "These weren't themselves checked against measurements. In 356 oxide cells both constants were a median 2% above those of a method in VASP, whose static constant erred by about 25% against measured oxides. That one was 1.6 to 1.8 times too high for five of nine films with much La or Zr, and only 0.4 to 0.6 of the four highest measured constants, those of Nb₂O₅, SrTa₂O₆, LaLuO₃ and a bismuth borate.", "electronic_dielectric_constant": 3.16, "static_dielectric_constant": 7.26, "mean_born_charges_e": {"Mg": 2.05, "N": -2.23, "O": -1.89, "Si": 3.12}}, "run_times": ["r²SCAN+rVV10 relaxation, perturbation theory with a field and Allen–Feldman sums in our DFT code (99 atoms): 328 s on 16 vCPUs (AMD EPYC)."]}